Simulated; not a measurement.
{"formula": "LaFeO3", "space_group": "Pnma", "property": "relaxed structure and ground state", "method": {"name": "LAK", "program": "VASP 6.6.1", "in_general": "The crystal is relaxed with density functional theory in VASP, a plane-wave PAW code, using LAK, a meta-GGA functional, with spin. DFT starts from a learned potential's guess (PET-MAD or PET-OMat) where that lies near the starting structure, and from the starting structure too where the guess goes far. A few collinear magnetic orders are tried wherever a moment survives, and the relaxation keeps the starting symmetry unless such an order lowers it. All this is at 0 K, for perfectly ordered crystals, without zero-point energy, spin–orbit coupling, a Hubbard U or long-range dispersion forces. VASP gives the energies, forces and stresses, and our own optimiser moves the atoms and the cell, with the stress corrected for the finite cutoff."}, "values": {"volume_Å3_per_atom": 12.49, "density_g_per_cm3": 6.45, "formation_energy_eV_per_atom": -2.858, "band_gap_eV": 2.17, "least_direct_gap_eV": 2.19, "magnetic_order": "antiferromagnetic", "net_spin_moment_μB_per_formula_unit": 0.0, "largest_atomic_spin_moment_μB": 3.9}, "structure": {"cell": {"a": 5.631, "b": 7.936, "c": 5.593}, "sites": [["La", "4c", 0.0319, 0.25, 0.4933], ["Fe", "4a", 0, 0, 0], ["O", "4c", 0.4838, 0.25, 0.5768], ["O", "8d", 0.2148, 0.5408, 0.7156]], "relaxed_in": "LAK", "starting_structure": "a measured one from the Crystallography Open Database", "before_relaxation": {"space_group": "Pnma", "cell": {"a": 5.565, "b": 7.852, "c": 5.555}, "sites": [["La", "4c", 0.0289, 0.25, 0.4933], ["Fe", "4a", 0, 0, 0], ["O", "4c", 0.486, 0.25, 0.5741], ["O", "8d", 0.2173, 0.5394, 0.7182]]}}, "measured": ["Measured at 275 K: a = 5.565 Å, b = 7.852 Å and c = 5.555 Å (Dixon et al., Journal of Solid State Chemistry, 2015; COD 1561805). The relaxed volume is 3.0% larger. In the measured cell, the relaxed fractional coordinates put every atom within 0.03 Å of its measured place."], "notes_on_the_results": {"notes": ["Relaxed LaFeO₃: space group Pnma, 20 atoms in the primitive cell, 12.49 Å³ per atom, 6.45 g/cm³", "Neighbours: La has 10 O at 2.42 to 3.20 Å [2 more O at 3.34 Å]. Fe has 6 O (2 at 2.02 and 4 at 2.03 Å) [FeO₆ octahedron]. O1 has 2 Fe at 2.03 Å (155° apart) and 4 La (2 at 2.42 to 2.59 and 2 at 3.12 to 3.20 Å). O2 has 2 Fe at 2.02 and 2.03 Å (156° apart) and 3 La (1 at 2.46, 1 at 2.68 and 1 at 2.82 Å). The shortest La–Fe distance is 3.30 Å, La–La 3.92 Å and Fe–Fe 3.97 Å.", "Formation energy: −2.858 eV per atom, from double hcp La (space group P6_3/mmc, antiferromagnetic in LAK, unlike the real metal), ferromagnetic bcc Fe (space group Im-3m) and O₂ molecules.", "Magnetism: antiferromagnetic, with no net moment. Spins are opposed in all of the Fe–Fe pairs at 3.97 Å and in none at 5.59 Å. The spins form alternating (110) layers, 2.3 Å apart. The pairs that O bridges at over 140° are Fe–O–Fe at 3.97 Å (155 to 156°), all opposed. The moments within atomic spheres, whose radii are about 0.4 of each atom's shortest bond and so grow with it, are Fe ±3.90 μB.", "This is the lowest state found from 17 collinear starts (one more did not converge). On the structure relaxed from parallel spins, rougher runs with fewer k-points give the states these energies in meV per Fe, by the share of Fe–Fe pairs that are opposed: this order (all at 3.99 Å, none at 5.61 Å and none at 5.64 Å), −256; 5/6 at 3.99 Å, none at 5.61 Å and half at 5.64 Å, −222; 2/3 at 3.99 Å, none at 5.61 Å and all at 5.64 Å, −181; 2/3 at 3.99 Å, none at 5.61 Å and half at 5.64 Å, −180; parallel, 0. With each relaxed and with the full k-points, this state lies 267 meV per Fe below parallel spins. The list leaves out further states, from −179 up.", "Band gap (LAK): 2.17 eV, indirect, from the zone-boundary point k = (0, 0.5, 0.5) to Γ. The least direct gap is 2.19 eV, at the zone-boundary point k = (0, 0.5, 0.5). Here k is in the reciprocal axes of the conventional cell."]}, "run_times": {"this_calculation": ["VASP, LAK single point, 7 runs (20 atoms, light settings): from 18 min (24 k-points, spin-polarised) to 51 min (36 k-points, spin-polarised) on 4 vCPUs (AMD EPYC), summing to 3.5 h.", "VASP, LAK single point, 15 runs (spin-polarised): from 10 min (20 atoms, 36 k-points, light settings) to 4.3 h (40 atoms, 18 k-points, light settings) on 16 vCPUs, summing to 25 h.", "The learned potential PET-OMat, finite-difference Hessian to precondition DFT's relaxation, 2 runs (20 atoms): 10 to 13 s each on 4 vCPUs.", "VASP, LAK relaxation, 2 runs (20 atoms, spin-polarised): 35 min (24 k-points, 5 steps) and 36 min (36 k-points, 4 steps) on 16 vCPUs (AMD EPYC).", "VASP, LAK single point, unfinished (40 atoms, 16 k-points, spin-polarised, light settings): 6.0 h on 16 vCPUs (Intel Xeon).", "VASP, LAK single point with band energies (20 atoms, 90 k-points, bands at 165 k-points, spin-polarised): 41 min on 16 vCPUs (AMD EPYC).", "Together these used 534 vCPU-hours."]}}